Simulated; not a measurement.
{"formula": "BaSrFe4O8", "space_group": "P-31m", "property": "magnetic ordering temperature, exchange couplings and magnons", "method": {"name": "r²SCAN linear response, with a classical Monte Carlo", "program": "The DFT code and UppASD 6.0.2"}, "notes": ["These values belong to the calculated collinear order, which may well not be the real one, and another order would have others.", "The spins are turned slightly, with all the electrons free to relax, and the energy is mapped on E = −Σ J e·e over pairs of unit vectors, so a positive J favours parallel spins.", "The magnons are from linear spin-wave theory without anisotropy.", "The response leaves out the U with which the crystal was relaxed.", "The Curie–Weiss temperature is much rougher than an ordering temperature, and can have the wrong sign where couplings compete.", "A coupling's neighbours are the number of such pairs that an atom of its first site has, on average.", "With the same couplings, quantum spins S would have mean-field and Curie–Weiss temperatures (S + 1)/S times as large as these classical ones.", "The remaining notes are on the crystal's structure and ground state.", "In our tests on oxides, the gap in r²SCAN with a U missed measured ones by 0.5 eV on average, and was about as often too wide as too narrow.", "r²SCAN+U can choose the wrong magnetic order, or give one to a crystal that really has none."], "caution": "Some of these results are doubtful; see the notes after them.", "values": {"neel_temperature_K": 672, "mean_field_temperature_K": 1530, "curie_weiss_temperature_K": -1400, "model_keeps_the_order": true, "magnon_bandwidth_meV": 173, "fastest_magnon_speed_km_per_s": 48, "slowest_magnon_speed_km_per_s": 2.8, "mean_spins_with_what_they_induce_μB": {"Fe": 4.61}, "chief_couplings": [{"pair": "Fe–Fe", "distance_Å": 3.15, "neighbours": 3, "spins": "opposed", "J_meV": -79.7}, {"pair": "Fe–Fe", "distance_Å": 3.69, "neighbours": 1, "spins": "opposed", "J_meV": -137.2}, {"pair": "Fe–Fe", "distance_Å": 4.85, "neighbours": 3, "spins": "parallel", "J_meV": 2.5}, {"pair": "Fe–Fe", "distance_Å": 5.46, "neighbours": 6, "spins": "parallel", "J_meV": 1.6}, {"pair": "Fe–Fe", "distance_Å": 7.01, "neighbours": 3, "spins": "opposed", "J_meV": -0.12}, {"pair": "Fe–Fe", "distance_Å": 7.01, "neighbours": 3, "spins": "opposed", "J_meV": -0.03}]}, "structure": {"cell": {"a": 5.457, "c": 8.085}, "sites": [["Ba", "1a", 0, 0, 0], ["Sr", "1b", 0, 0, 0.5], ["Fe", "4h", "1/3", "2/3", 0.2283], ["O", "2c", "1/3", "2/3", 0], ["O", "6k", 0.3389, 0, 0.2901]], "relaxed_in": "r²SCAN+U (U = 2.5 eV on Fe)", "starting_structure": "a measured one from the Crystallography Open Database"}, "ground_state": {"method": "r²SCAN+U", "program": "dft", "energy_above_hull_meV_per_atom": 0, "magnetic_order": "antiferromagnetic"}, "notes_on_the_results": {"notes": ["In this calculation it is an insulator.", "All of one atom's couplings add up to: Fe +395 meV. In such a sum each counts as positive where it favours this order. The model fades them out between 7 and 14 Å, and each sum is of the faded ones, though the chief couplings are given whole. In the model, parallel spins lie 378 meV per spin above this order, with the structure held.", "In the model this order is stable against every small turn, so no spiral, canting or other order lies lower.", "In one direction its order has next to no stiffness, since its layers or chains are hardly coupled or since couplings cancel, and a lone layer or chain of such spins never quite orders. So the Monte Carlo's figure is only an estimate: the temperature at which the order spreads across the finite sample that was simulated, or across one of its layers. Whether and where the real crystal orders would depend on its anisotropy and on quantum fluctuations, which are left out.", "The response is on a k-mesh of 81 points, with a smearing of 0.05 eV.", "For Cr, Mn, Fe and Ni, r²SCAN's couplings are usually too strong (judging by Alaei et al., arXiv:2504.15764). Classical spins order too low, which partly hides that in the temperature.", "The remaining notes are on the crystal's structure and ground state.", "Learned potentials relaxed some other structures of this formula and put them higher, and DFT didn't calculate them, so one may still be lower."]}, "run_times": {"this_property": ["r²SCAN single point (14 atoms, 81 k-points, spin-polarised, light settings): 18 s on 4 vCPUs (Intel Xeon).", "r²SCAN single point with exchange couplings (14 atoms, 81 k-points, spin-polarised): 2.7 min on 16 vCPUs (Intel Xeon).", "UppASD, classical Heisenberg Monte Carlo temperature scan with the model's ground state and spin waves (4 spins and 450 couplings per cell, supercells of some thousands of spins): 4.3 min on 2 vCPUs (AMD EPYC).", "Together these used 53 vCPU-minutes."]}}